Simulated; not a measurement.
{"formula": "Ba3YRhO6", "space_group": "R-3c", "property": "Seebeck coefficient against doping and temperature", "of": {"carriers": "holes"}, "method": {"name": "Boltzmann equation at a constant relaxation time, on r²SCAN's bands with spin–orbit coupling", "program": "The DFT code and BoltzTraP2 26.3.1", "known_error": "In our only tests with gaps over 1 eV in r²SCAN, on three oxides and TiCoSb, whose gaps reach 2.2 eV, it fell short of all 14 measured coefficients, typically by a third."}, "notes": ["BoltzTraP2 interpolated the bands from 64 k-points that symmetry leaves distinct, and misses further points near the edges by about 2 meV.", "Each mass is that of one parabolic band with as many holes and the same conductivity or Seebeck coefficient.", "The values without an axis are for grains of all orientations side by side.", "While one sign of carrier conducts, the coefficient depends on how the relaxation time changes with energy, and not on its length. The second set of values has scattering in proportion to the density of states, which in doped crystals missed measurements by more, nearly always falling short, and sometimes had the wrong sign.", "Doping only moves the Fermi level in the static crystal's bands, which is crude at 10²¹ per cm³. Phonon drag and polarons are left out, and whether the crystal can be so doped or so heated isn't calculated.", "The remaining notes are on the crystal's structure and ground state.", "In our tests on compounds of Rh, Ir, Pd, Pt or Au with oxygen or a halogen, the gap in r²SCAN was typically 30 to 50% narrower than HSE06's, which may itself be too wide."], "caution": "Some of these results are doubtful; see the notes after them.", "values": {"net_doping_per_cm3": [1e+18, 1e+19, 1e+20, 1e+21], "seebeck_coefficient_microvolt_per_K": {"300 K": [785, 587, 388, 187], "600 K": [834, 636, 438, 239], "900 K": [873, 675, 476, 279]}, "seebeck_coefficient_with_scattering_by_density_of_states_microvolt_per_K": {"300 K": [774, 576, 378, 182], "600 K": [844, 646, 448, 252], "900 K": [916, 717, 519, 325]}, "seebeck_coefficient_by_axis_microvolt_per_K": {"a": {"300 K": [778, 580, 381, 182], "600 K": [824, 626, 427, 228], "900 K": [852, 654, 455, 256]}, "c": {"300 K": [794, 595, 396, 194], "600 K": [847, 648, 450, 252], "900 K": [895, 696, 498, 301]}}, "conductivity_over_relaxation_time_1e18_per_ohm_m_s": {"300 K": [0.0021, 0.021, 0.21, 1.9], "600 K": [0.0013, 0.013, 0.13, 1.2], "900 K": [0.001, 0.01, 0.1, 0.97]}, "conductivity_over_relaxation_time_by_axis_1e18_per_ohm_m_s": {"a": {"300 K": [0.0018, 0.018, 0.18, 1.6], "600 K": [0.0011, 0.011, 0.11, 0.98], "900 K": [0.00076, 0.0076, 0.076, 0.72]}, "c": {"300 K": [0.0027, 0.027, 0.27, 2.5], "600 K": [0.0018, 0.018, 0.18, 1.7], "900 K": [0.0015, 0.015, 0.15, 1.5]}}, "fermi_level_below_the_valence_band_top_eV": {"300 K": [-0.19, -0.13, -0.07, -0.01], "600 K": [-0.43, -0.31, -0.19, -0.07], "900 K": [-0.68, -0.5, -0.32, -0.13]}, "conductivity_mass_in_electron_masses": {"300 K": [13, 13, 14, 15], "600 K": [22, 22, 22, 23], "900 K": [28, 28, 28, 29]}, "seebeck_mass_in_electron_masses": {"300 K": [9.6, 9.6, 9.5, 8.6], "600 K": [7.0, 7.0, 7.0, 6.7], "900 K": [6.3, 6.3, 6.3, 6.2]}, "highest_power_factor_over_relaxation_time_1e10_W_per_m_K2_s": {"300 K": 6.6, "600 K": 7.0, "900 K": 7.5}, "doping_at_that_power_factor_per_cm3": {"300 K": 9e+20, "600 K": 1e+21, "900 K": 1e+21}, "seebeck_coefficient_at_that_power_factor_microvolt_per_K": {"300 K": 194, "600 K": 239, "900 K": 279}, "gap_of_these_bands_eV": 2.51}, "structure": {"cell": {"a": 10.295, "c": 11.566}, "sites": [["Ba", "18e", 0.3677, 0, 0.25], ["Y", "6a", 0, 0, 0.25], ["Rh", "6b", 0, 0, 0], ["O", "36f", 0.0187, 0.1684, 0.3864]], "relaxed_in": "r²SCAN", "starting_structure": "a guess, made by putting other elements into another crystal's structure, and relaxing or resizing it with learned potentials"}, "ground_state": {"method": "r²SCAN", "program": "dft", "energy_above_hull_meV_per_atom": 0, "magnetic_order": "none"}, "notes_on_the_results": {"notes": ["The holes are so heavy that they may hop rather than move in bands, which the calculation assumes.", "The bands have a gap of 2.51 eV, against a gap of 2.52 eV without spin–orbit coupling.", "Within 0.3 eV of their top, the valence bands have maxima at Γ (one valley), at the zone-boundary point k = (0.5, 0.5, 0) (one valley), at the zone-boundary point k = (0, 1, 0.5) (one valley, 0.03 eV lower), at a point near k = (0, 0.6, 0.15) (one valley, 0.14 eV lower) and further off at other points. Here k is in the reciprocal axes of the conventional cell. Valleys with a barrier of under 15 meV between them count as one.", "The highest power factor is sought among the dopings of 10¹⁷ to 10²¹ per cm³ that give the coefficient the carriers' own sign, and leave the Fermi level within 0.5 eV of the gap. At 600 and 900 K it is still rising at one of those limits."]}, "run_times": {"this_property": ["r²SCAN+SOC single point with band energies, 2 runs (22 atoms, 32 k-points): 19 s (bands at 23 k-points) and 61 s (bands at 81 k-points) on 16 vCPUs (AMD EPYC).", "BoltzTraP2, band interpolation and Boltzmann transport (22 atoms, 14 bands, 64 irreducible k-points): 4 s on 4 vCPUs (Intel Xeon).", "BoltzTraP2, band interpolation and search for valleys (22 atoms, 14 bands, 64 irreducible k-points): 2 s on 4 vCPUs (Intel Xeon).", "Together these used 22 vCPU-minutes."]}}